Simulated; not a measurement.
{"subject": "Diffusion of Na along the Σ5 (310)[001] symmetric tilt boundary of Ir (fcc)", "series": ["Solutes and the host's own atoms diffusing along the Σ5 (310)[001] symmetric tilt boundary of Ir (fcc), in which the moving element changes", "Diffusion of Na along grain boundaries of Ir (fcc), in which the boundary changes", "Diffusion of Na along the Σ5 (310)[001] symmetric tilt boundary of metals, in which the host changes"], "method": "Plane-wave PAW r²SCAN, at a cutoff of 570 eV, with no spin–orbit coupling, zero-point energy, tunnelling or entropy. The periodic cell has 176 sites and one defect, 9.8 Å from its images. Its size is fixed, as are the atoms at its second boundary, 13.8 Å away. The perfect crystal's cell has 108 sites, and meshes that are about as dense. A learned potential proposed the defect's forms and the hops between them, some of several atoms at once, within about 4.5 Å of the boundary. An optimiser of ours then relaxed on r²SCAN's forces the forms that might be lowest, and the forms and saddles of the lowest routes, aiming at 0.03 eV/Å, on 4 k-points and with a Gaussian smearing of 0.25 eV. Those runs had no spin. It passed by those of the host's hops that the potential, corrected by the case's DFT results, put about 0.3 eV or more under their route's top. Hops in which atoms pass from site to site in a ring round the cell were left out. Each relaxed hop was traced from end to end, in steps that move no atom by more than about 1 Å, so a short one may have no points but its ends and its top. No frequencies were calculated. Each energy is a single point on 23 k-points, with a search for lower electronic states, extrapolated from a smearing of 0.15 eV. There the program solves a few k-points and interpolates to the rest, and the search's trials take a coarser mesh. The other methods are such single points on r²SCAN's deciding structures, on 23 k-points, scaled to their own volume of Ir: PBEsol (330 eV, lengths × 0.9959) and RPBE (330 eV, lengths × 1.011). Lengths, charges and moments are r²SCAN's. A route is a chain of hops that carries Na on without end, at least partly along the named direction, and its migration barrier is its highest point over that defect's lowest form. A guest and its vacancy or extra atom travel together, within about half the cell's width, so routes on which they part are left out. Each activation energy counts from the lowest state in its own cell, so where the boundary binds the mover it can have a higher one than the crystal and still carry more. An activation energy adds the cost of forming that defect from the lowest state of Na in the same cell, with the host's atoms taken from or given to the perfect crystal.", "known_errors": "In random cases without a gap, a second search, twice as hard and on another potential, changed the easiest direction's value by 0.03 eV on average (2% of the mean value), and by over 0.1 eV in 4 of 32, and the other direction's by 0.02 eV on average (1% of the mean value), and by over 0.1 eV in 3 of 32. In tests, mostly of metals' grain boundaries, a new search in a cell of about twice the area changed the easiest direction's value by 0.15 eV on average (8% of the mean value), and by over 0.1 eV in 7 of 12, and the other direction's by 0.13 eV on average (6% of the mean value), and by over 0.1 eV in 3 of 11. One ordered boundary or interface at 0 K isn't a real one, which is more disordered and has many routes.", "lab_check": "This sort missed its lab check, of activation energies in metals. Differences between guests in one metal were off by 0.41 eV, or 148% of their measured size. Differences between metals' self-diffusion were off by 0.50 eV, or 54% of their measured size. Most guests' measurements are of the triple product, which includes segregation, and were compared with the route's top over the guest in the perfect crystal. The median of three of our higher-energy boundaries stood for a polycrystal. Each was taken in its easiest direction, though a real polycrystal needs the harder ones too.", "clean_boundary": {"method": "r²SCAN", "crystal": "fcc", "sigma": 5, "disorientation_deg": 36.87, "energy_J_m2": 1.66, "excess_volume_A": 0.41, "work_of_separation_J_m2": 5.01, "roomiest_hole_radius_A": 2.13, "roomiest_hole_radius_in_the_bulk_A": 1.92, "repeat_in_coincidence_cells": 1, "found_by": "A search of 1,660 trials on interatomic potentials, ranked by the learned PET-MAD, varied the grains' slide, the boundary's number of atoms and its repeat, at the crystal's composition. r²SCAN relaxed the lowest candidates, and this is the lowest of those that ended soundly, or the simplest that ties with it."}, "in_the_perfect_crystal": [{"defect": "Na on a site", "searched": {"PET-MAD": {"starts": 5, "forms": 1}, "r²SCAN": {"forms": 1}}, "forms": [{"form": "A", "Na": {"neighbours_A": {"Ir": [2.74, 2.74, 2.74, 2.74, 2.74, 2.74, 2.74, 2.74, 2.74, 2.74, 2.74, 2.74]}, "next_atom_beyond_those_A": 3.82, "Voronoi_volume_A3": 14.6, "from_the_nearest_Ir_site_A": 0.0, "Bader_charge_e": 0.76}, "over_the_lowest_form_eV": {"r²SCAN": 0.0}}], "lowest_form_over_the_lowest_state_of_Na_here_eV": {"r²SCAN": 0.0, "PBEsol": 0.0, "RPBE": 0.0}}, {"defect": "Na in place of Ir, with one Ir vacancy", "searched": {"PET-MAD": {"starts": 20, "forms": 4, "paths": 8}, "r²SCAN": {"forms": 3, "paths": 2}}, "forms": [{"form": "A", "Na": {"neighbours_A": {"Ir": [2.73, 2.73, 2.73, 2.73, 2.75, 2.75, 2.76, 2.76, 2.76, 2.76, 2.79, 2.8]}, "next_atom_beyond_those_A": 3.78, "Voronoi_volume_A3": 14.8, "from_the_nearest_Ir_site_A": 0.04, "Bader_charge_e": 0.76}, "emptiest_Ir_site_before_it_was_emptied": {"neighbours_A": {"Ir": [2.72, 2.72, 2.72, 2.72, 2.72, 2.72, 2.72, 2.72, 2.72, 2.72, 2.72, 2.72]}, "next_atom_beyond_those_A": 3.84, "Voronoi_volume_A3": 14.2}, "nearest_atom_to_that_site_now_A": 2.61, "Na_to_that_A": 5.4, "over_the_lowest_form_eV": {"r²SCAN": 0.0}}, {"form": "B", "Na": {"neighbours_A": {"Ir": [2.68, 2.68, 2.68, 2.68, 2.74, 2.74, 2.85, 2.85, 2.85, 2.85, 2.94]}, "next_atom_beyond_those_A": 3.61, "Voronoi_volume_A3": 16.5, "from_the_nearest_Ir_site_A": 0.24, "Bader_charge_e": 0.77}, "emptiest_Ir_site_before_it_was_emptied": {"neighbours_A": {"Ir": [2.72, 2.72, 2.72, 2.72, 2.72, 2.72, 2.72, 2.72, 2.72, 2.72, 2.72, 2.72]}, "next_atom_beyond_those_A": 3.84, "Voronoi_volume_A3": 14.2}, "nearest_atom_to_that_site_now_A": 2.48, "Na_to_that_A": 2.48, "over_the_lowest_form_eV": {"r²SCAN": 0.05}}, {"form": "C", "Na": {"neighbours_A": {"Ir": [2.74, 2.74, 2.74, 2.74, 2.75, 2.75, 2.75, 2.75, 2.75, 2.75, 2.76, 2.76]}, "next_atom_beyond_those_A": 3.81, "Voronoi_volume_A3": 14.6, "from_the_nearest_Ir_site_A": 0.01, "Bader_charge_e": 0.76}, "emptiest_Ir_site_before_it_was_emptied": {"neighbours_A": {"Ir": [2.72, 2.72, 2.72, 2.72, 2.72, 2.72, 2.72, 2.72, 2.72, 2.72, 2.72, 2.72]}, "next_atom_beyond_those_A": 3.84, "Voronoi_volume_A3": 14.2}, "nearest_atom_to_that_site_now_A": 2.65, "Na_to_that_A": 4.7, "over_the_lowest_form_eV": {"r²SCAN": 0.11}}], "lowest_form_over_the_lowest_state_of_Na_here_eV": {"r²SCAN": 1.6, "PBEsol": 1.83, "RPBE": 1.48}, "main_hops": [{"hop": 1, "between_forms": ["B", "B"], "atoms_that_move_A": [["Na", 2.24]], "Na_at_the_top": {"neighbours_A": {"Ir": [2.51, 2.51, 2.51, 2.51]}, "next_atom_beyond_those_A": 3.0, "Voronoi_volume_A3": 18.2, "Bader_charge_e": 0.77}, "top_over_its_two_ends_eV": {"r²SCAN": [0.61, 0.61]}, "top_over_the_lowest_form_eV": {"r²SCAN": 0.66}}, {"hop": 2, "between_forms": ["B", "C"], "atoms_that_move_A": [["Ir", 2.62]], "Ir_at_the_top": {"neighbours_A": {"Ir": [2.46, 2.48, 2.5, 2.52]}, "next_atom_beyond_those_A": 2.82, "Voronoi_volume_A3": 17.7, "Bader_charge_e": 0.05}, "top_over_its_two_ends_eV": {"r²SCAN": [2.48, 2.41]}, "top_over_the_lowest_form_eV": {"r²SCAN": 2.53}}], "lowest_route_in_any_direction": {"hops_in_a_repeat": 7, "repeat_A": 2.72, "highest_hop": 2, "migration_barrier_eV": {"r²SCAN": 2.53, "PBEsol": 2.63, "RPBE": 2.33}}}, {"defect": "Na as an interstitial, or on a site beside an interstitial Ir atom", "not_calculated": "The learned potential put this defect's forms, and any routes that it found, over 1 eV above another's."}], "at_the_boundary": [{"defect": "Na on a site", "searched": {"PET-MAD": {"starts": 23, "forms": 7}, "r²SCAN": {"forms": 1}}, "forms": [{"form": "A", "Na": {"height_A": 0.68, "neighbours_A": {"Ir": [2.75, 2.75, 2.79, 2.79, 2.94, 2.94, 2.94, 2.98, 2.98, 3.05, 3.09, 3.29, 3.29, 3.37]}, "next_atom_beyond_those_A": 3.64, "Voronoi_volume_A3": 17.9, "from_the_nearest_Ir_site_A": 0.42, "Bader_charge_e": 0.79}, "over_the_lowest_form_eV": {"r²SCAN": 0.0}}], "lowest_form_over_the_lowest_state_of_Na_here_eV": {"r²SCAN": 0.0, "PBEsol": 0.0, "RPBE": 0.0}}, {"defect": "Na in place of Ir, with one Ir vacancy", "searched": {"PET-MAD": {"starts": 169, "forms": 173, "paths": 695}, "r²SCAN": {"forms": 10, "paths": 4, "further_tops_looked_at": 5}}, "forms": [{"form": "A", "Na": {"height_A": 0.69, "neighbours_A": {"Ir": [2.76, 2.76, 2.79, 2.82, 2.94, 2.95, 2.98, 2.99, 2.99, 3.04, 3.12, 3.25, 3.28, 3.34]}, "next_atom_beyond_those_A": 3.66, "Voronoi_volume_A3": 18.0, "from_the_nearest_Ir_site_A": 0.42, "Bader_charge_e": 0.79}, "emptiest_Ir_site_before_it_was_emptied": {"height_A": 4.19, "neighbours_A": {"Ir": [2.68, 2.7, 2.7, 2.7, 2.7, 2.7, 2.71, 2.72, 2.72, 2.73, 2.75, 2.75]}, "next_atom_beyond_those_A": 3.76, "Voronoi_volume_A3": 14.1}, "nearest_atom_to_that_site_now_A": 2.57, "Na_to_that_A": 5.08, "over_the_lowest_form_eV": {"r²SCAN": 0.0}}, {"form": "B", "Na": {"height_A": 0.63, "neighbours_A": {"Ir": [2.78, 2.78, 2.82, 2.83, 2.92, 2.96, 2.96, 2.99, 3.03, 3.04, 3.13, 3.2, 3.24, 3.33]}, "next_atom_beyond_those_A": 3.71, "Voronoi_volume_A3": 18.2, "from_the_nearest_Ir_site_A": 0.47, "Bader_charge_e": 0.79}, "emptiest_Ir_site_before_it_was_emptied": {"height_A": 2.91, "neighbours_A": {"Ir": [2.66, 2.67, 2.7, 2.7, 2.72, 2.72, 2.73, 2.73, 2.73, 2.73, 2.74, 2.74]}, "next_atom_beyond_those_A": 3.81, "Voronoi_volume_A3": 14.2}, "nearest_atom_to_that_site_now_A": 2.43, "Na_to_that_A": 4.75, "over_the_lowest_form_eV": {"r²SCAN": 0.09}}, {"form": "C", "Na": {"height_A": 0.67, "neighbours_A": {"Ir": [2.75, 2.75, 2.79, 2.79, 2.93, 2.93, 2.94, 2.98, 2.98, 3.06, 3.09, 3.28, 3.28, 3.37]}, "next_atom_beyond_those_A": 3.85, "Voronoi_volume_A3": 18.0, "from_the_nearest_Ir_site_A": 0.43, "Bader_charge_e": 0.79}, "emptiest_Ir_site_before_it_was_emptied": {"height_A": 1.09, "neighbours_A": {"Ir": [2.72, 2.72, 2.72, 2.74, 2.74, 2.74, 2.77, 2.77, 2.78, 2.78]}, "next_atom_beyond_those_A": 3.46, "Voronoi_volume_A3": 16.6}, "nearest_atom_to_that_site_now_A": 2.63, "Na_to_that_A": 3.6, "over_the_lowest_form_eV": {"r²SCAN": 0.45}}, {"form": "D", "Na": {"height_A": 0.63, "neighbours_A": {"Ir": [2.71, 2.77, 2.82, 2.9, 2.93, 2.97, 3.04, 3.05, 3.11, 3.19, 3.21, 3.24, 3.3]}, "next_atom_beyond_those_A": 3.62, "Voronoi_volume_A3": 19.5, "from_the_nearest_Ir_site_A": 0.6, "Bader_charge_e": 0.79}, "emptiest_Ir_site_before_it_was_emptied": {"height_A": 0.59, "neighbours_A": {"Ir": [2.5, 2.63, 2.63, 2.64, 2.66, 2.77, 2.77, 2.78, 2.78]}, "next_atom_beyond_those_A": 3.26, "Voronoi_volume_A3": 15.4}, "nearest_atom_to_that_site_now_A": 2.35, "Na_to_that_A": 2.35, "over_the_lowest_form_eV": {"r²SCAN": 0.46}}, {"form": "E", "Na": {"height_A": 0.68, "neighbours_A": {"Ir": [2.73, 2.74, 2.79, 2.79, 2.9, 2.94, 2.94, 2.98, 2.98, 3.03, 3.1, 3.3, 3.3]}, "next_atom_beyond_those_A": 3.62, "Voronoi_volume_A3": 18.1, "from_the_nearest_Ir_site_A": 0.42, "Bader_charge_e": 0.79}, "emptiest_Ir_site_before_it_was_emptied": {"height_A": 1.09, "neighbours_A": {"Ir": [2.72, 2.72, 2.72, 2.74, 2.74, 2.74, 2.77, 2.77, 2.78, 2.78]}, "next_atom_beyond_those_A": 3.46, "Voronoi_volume_A3": 16.6}, "nearest_atom_to_that_site_now_A": 2.66, "Na_to_that_A": 3.43, "over_the_lowest_form_eV": {"r²SCAN": 0.48}}, {"form": "F", "Na": {"height_A": 0.54, "neighbours_A": {"Ir": [2.52, 2.71, 2.71, 2.71, 2.78, 2.84, 2.84, 2.87, 2.87, 3.18, 3.2]}, "next_atom_beyond_those_A": 3.75, "Voronoi_volume_A3": 16.5, "from_the_nearest_Ir_site_A": 0.06, "Bader_charge_e": 0.76}, "emptiest_Ir_site_before_it_was_emptied": {"height_A": 1.81, "neighbours_A": {"Ir": [2.5, 2.64, 2.65, 2.65, 2.67, 2.68, 2.71, 2.71, 2.74, 2.74]}, "next_atom_beyond_those_A": 3.69, "Voronoi_volume_A3": 14.9}, "nearest_atom_to_that_site_now_A": 2.29, "Na_to_that_A": 3.97, "over_the_lowest_form_eV": {"r²SCAN": 1.86}}], "lowest_form_over_the_lowest_state_of_Na_here_eV": {"r²SCAN": 1.19, "PBEsol": 1.47, "RPBE": 1.16}, "main_hops": [{"hop": 1, "between_forms": ["C", "E"], "atoms_that_move_A": [["Na", 3.33]], "Na_at_the_top": {"height_A": 0.41, "neighbours_A": {"Ir": [2.46, 2.46, 2.56, 2.56]}, "next_atom_beyond_those_A": 2.87, "Voronoi_volume_A3": 20.2, "Bader_charge_e": 0.77}, "top_over_its_two_ends_eV": {"r²SCAN": [1.73, 1.7]}, "top_over_the_lowest_form_eV": {"r²SCAN": 2.18}}, {"hop": 2, "between_forms": ["F", "D"], "atoms_that_move_A": [["Ir", 2.65], ["Na", 2.37]], "Na_at_the_top": {"height_A": 0.56, "neighbours_A": {"Ir": [2.53, 2.63, 2.67, 2.76, 2.91, 2.93, 2.96, 3.01, 3.21]}, "next_atom_beyond_those_A": 3.26, "Voronoi_volume_A3": 18.4, "Bader_charge_e": 0.77}, "top_over_its_two_ends_eV": {"r²SCAN": [0.76, 2.16]}, "top_over_the_lowest_form_eV": {"r²SCAN": 2.62}}], "lowest_route_along_[001]": {"hops_in_a_repeat": 4, "repeat_A": {"[001]": 3.85, "[1-30]": 0.0}, "highest_hop": 2, "migration_barrier_eV": {"r²SCAN": 2.62, "PBEsol": 2.48, "RPBE": 2.33}}, "lowest_route_along_[1-30]": {"hops_in_a_repeat": 14, "repeat_A": {"[001]": 0.0, "[1-30]": 6.08}, "highest_hop": 1, "migration_barrier_eV": {"r²SCAN": 2.18, "PBEsol": 2.17, "RPBE": 1.97}}}, {"defect": "Na as an interstitial, or on a site beside an interstitial Ir atom", "searched": {"PET-MAD": {"starts": 143, "forms": 112, "paths": 1439}, "r²SCAN": {"forms": 12, "paths": 7, "further_tops_looked_at": 12}}, "forms": [{"form": "A", "Na": {"height_A": 0.66, "neighbours_A": {"Ir": [2.76, 2.79, 2.8, 2.9, 2.93, 2.94, 2.99, 3.0, 3.07, 3.08, 3.17, 3.2, 3.24, 3.31]}, "next_atom_beyond_those_A": 3.7, "Voronoi_volume_A3": 18.4, "from_the_nearest_Ir_site_A": 0.48, "Bader_charge_e": 0.8}, "Ir_atom_farthest_off_a_site": {"height_A": 1.26, "neighbours_A": {"Ir": [2.49, 2.52, 2.54, 2.55, 2.65, 2.66, 2.68, 2.85, 2.91, 3.18]}, "next_atom_beyond_those_A": 3.54, "Voronoi_volume_A3": 15.1, "from_the_nearest_Ir_site_A": 1.5}, "Na_to_that_A": 4.5, "host_atoms_well_off_their_sites": 4, "over_the_lowest_form_eV": {"r²SCAN": 0.0}}, {"form": "B", "Na": {"height_A": 2.53, "neighbours_A": {"Ir": [2.79, 2.81, 2.81, 2.84, 2.85, 2.86, 2.86, 3.0, 3.03, 3.03, 3.09, 3.2, 3.2]}, "next_atom_beyond_those_A": 3.68, "Voronoi_volume_A3": 17.8, "from_the_nearest_Ir_site_A": 0.44, "Bader_charge_e": 0.79}, "Ir_atom_farthest_off_a_site": {"height_A": 1.15, "neighbours_A": {"Ir": [2.46, 2.52, 2.6, 2.61, 2.62, 2.73, 2.78, 2.8, 3.09], "Na": [2.85]}, "next_atom_beyond_those_A": 3.38, "Voronoi_volume_A3": 15.1, "from_the_nearest_Ir_site_A": 1.56}, "Na_to_that_A": 2.85, "host_atoms_well_off_their_sites": 4, "over_the_lowest_form_eV": {"r²SCAN": 0.02}}, {"form": "C", "Na": {"height_A": 0.67, "neighbours_A": {"Ir": [2.77, 2.77, 2.8, 2.81, 2.93, 2.93, 2.96, 3.03, 3.03, 3.1, 3.14, 3.18, 3.31, 3.32]}, "next_atom_beyond_those_A": 3.62, "Voronoi_volume_A3": 18.1, "from_the_nearest_Ir_site_A": 0.44, "Bader_charge_e": 0.79}, "Ir_atom_farthest_off_a_site": {"height_A": 0.58, "neighbours_A": {"Ir": [2.38, 2.49, 2.5, 2.53, 2.59, 2.59, 2.6, 2.85, 2.85, 3.11, 3.16]}, "next_atom_beyond_those_A": 4.03, "Voronoi_volume_A3": 13.8, "from_the_nearest_Ir_site_A": 1.98}, "Na_to_that_A": 4.03, "host_atoms_well_off_their_sites": 2, "over_the_lowest_form_eV": {"r²SCAN": 0.05}}, {"form": "D", "Na": {"height_A": 0.67, "neighbours_A": {"Ir": [2.66, 2.68, 2.68, 2.8, 2.86, 2.87, 2.97, 2.97, 3.07, 3.07, 3.12, 3.18, 3.24, 3.24, 3.25]}, "next_atom_beyond_those_A": 3.84, "Voronoi_volume_A3": 17.0, "from_the_nearest_Ir_site_A": 0.55, "Bader_charge_e": 0.79}, "Ir_atom_farthest_off_a_site": {"height_A": 0.95, "neighbours_A": {"Ir": [2.42, 2.42, 2.43, 2.61, 2.62, 2.62, 2.63, 2.71]}, "next_atom_beyond_those_A": 3.4, "Voronoi_volume_A3": 14.4, "from_the_nearest_Ir_site_A": 1.42}, "Na_to_that_A": 5.07, "host_atoms_well_off_their_sites": 2, "over_the_lowest_form_eV": {"r²SCAN": 0.19}}, {"form": "E", "Na": {"height_A": 1.29, "neighbours_A": {"Ir": [2.52, 2.53, 2.62, 2.62, 2.7, 2.73, 2.93, 2.94, 3.01, 3.2]}, "next_atom_beyond_those_A": 3.57, "Voronoi_volume_A3": 16.4, "from_the_nearest_Ir_site_A": 1.46, "Bader_charge_e": 0.76}, "Ir_atom_farthest_off_a_site": {"height_A": 1.15, "neighbours_A": {"Ir": [2.46, 2.55, 2.55, 2.57, 2.61, 2.75, 2.81, 3.08], "Na": [2.73]}, "next_atom_beyond_those_A": 3.14, "Voronoi_volume_A3": 15.3, "from_the_nearest_Ir_site_A": 1.58}, "Na_to_that_A": 2.73, "host_atoms_well_off_their_sites": 3, "over_the_lowest_form_eV": {"r²SCAN": 0.98}}, {"form": "F", "Na": {"height_A": 0.9, "neighbours_A": {"Ir": [2.42, 2.42, 2.47, 2.58, 2.59, 2.66, 2.69, 2.7]}, "next_atom_beyond_those_A": 3.3, "Voronoi_volume_A3": 14.5, "from_the_nearest_Ir_site_A": 1.47, "Bader_charge_e": 0.74}, "host_atoms_well_off_their_sites": 1, "over_the_lowest_form_eV": {"r²SCAN": 1.1}}, {"form": "G", "Na": {"height_A": 1.85, "neighbours_A": {"Ir": [2.56, 2.61, 2.64, 2.67, 2.69, 2.71, 2.73, 2.75, 2.79, 2.82, 2.97]}, "next_atom_beyond_those_A": 3.63, "Voronoi_volume_A3": 14.9, "from_the_nearest_Ir_site_A": 0.16, "Bader_charge_e": 0.76}, "Ir_atom_farthest_off_a_site": {"height_A": 0.23, "neighbours_A": {"Ir": [2.37, 2.53, 2.55, 2.55, 2.57, 2.6, 2.82, 2.85, 3.01], "Na": [2.64]}, "next_atom_beyond_those_A": 3.51, "Voronoi_volume_A3": 14.0, "from_the_nearest_Ir_site_A": 1.57}, "Na_to_that_A": 2.64, "host_atoms_well_off_their_sites": 2, "over_the_lowest_form_eV": {"r²SCAN": 1.63}}], "lowest_form_over_the_lowest_state_of_Na_here_eV": {"r²SCAN": 1.54, "PBEsol": 1.57, "RPBE": 1.37}, "main_hops": [{"hop": 1, "between_forms": ["G", "E"], "atoms_that_move_A": [["Ir", 1.35], ["Na", 1.33], ["Ir", 1.22], ["Ir", 1.21], ["Ir", 1.04]], "Na_at_the_top": {"height_A": 1.85, "neighbours_A": {"Ir": [2.5, 2.53, 2.57, 2.59, 2.68, 2.72, 2.72, 2.73, 2.87, 2.99]}, "next_atom_beyond_those_A": 3.38, "Voronoi_volume_A3": 14.9, "Bader_charge_e": 0.75}, "top_over_its_two_ends_eV": {"r²SCAN": [0.25, 0.91]}, "top_over_the_lowest_form_eV": {"r²SCAN": 1.89}}, {"hop": 2, "between_forms": ["one that isn't listed", "one that isn't listed"], "atoms_that_move_A": [["Ir", 1.42], ["Ir", 1.32], ["Ir", 1.22], ["Ir", 1.19], ["Ir", 1.12]], "Ir_at_the_top": {"height_A": 1.61, "neighbours_A": {"Ir": [2.47, 2.48, 2.59, 2.59, 2.59, 2.71, 2.75]}, "next_atom_beyond_those_A": 3.09, "Voronoi_volume_A3": 16.0, "Bader_charge_e": -0.01}, "top_over_the_lowest_form_eV": {"r²SCAN": 1.92}}, {"hop": 3, "between_forms": ["D", "F"], "atoms_that_move_A": [["Ir", 2.43], ["Na", 2.0], ["Ir", 1.48], ["Ir", 1.44]], "Na_at_the_top": {"height_A": 0.12, "neighbours_A": {"Ir": [2.51, 2.52, 2.52, 2.69, 2.69, 2.72, 2.76, 2.86, 2.86, 2.86]}, "next_atom_beyond_those_A": 3.51, "Voronoi_volume_A3": 15.1, "Bader_charge_e": 0.75}, "top_over_its_two_ends_eV": {"r²SCAN": [1.76, 0.86]}, "top_over_the_lowest_form_eV": {"r²SCAN": 1.95}}], "lowest_route_along_[001]": {"hops_in_a_repeat": 10, "repeat_A": {"[001]": 3.84, "[1-30]": 0.0}, "highest_hop": 2, "migration_barrier_eV": {"r²SCAN": 1.92, "PBEsol": 1.87, "RPBE": 1.89}}, "lowest_route_along_[1-30]": {"hops_in_a_repeat": 16, "repeat_A": {"[001]": 0.0, "[1-30]": 6.08}, "highest_hop": 3, "migration_barrier_eV": {"r²SCAN": 1.95, "PBEsol": 1.96, "RPBE": 1.94}}}], "result": {"in the perfect crystal": {"carried_in_r²SCAN_by": "Na in place of Ir, with one Ir vacancy", "activation_energy_eV": {"r²SCAN": 4.12, "PBEsol": 4.46, "RPBE": 3.81}}, "along [001]": {"carried_in_r²SCAN_by": "Na as an interstitial, or on a site beside an interstitial Ir atom", "activation_energy_eV": {"r²SCAN": 3.46, "PBEsol": 3.44, "RPBE": 3.26}}, "along [1-30]": {"carried_in_r²SCAN_by": "Na in place of Ir, with one Ir vacancy", "activation_energy_eV": {"r²SCAN": 3.37, "PBEsol": 3.53, "RPBE": 3.13}}, "segregation_energy_eV_negative_if_bound": {"r²SCAN": -1.25, "PBEsol": -1.28, "RPBE": -1.3}, "easiest_top_over_the_lowest_state_in_the_perfect_crystal_eV": {"r²SCAN": 2.12, "PBEsol": 2.16, "RPBE": 1.83}, "easiest_direction_less_the_perfect_crystal_eV": {"r²SCAN": -0.75, "PBEsol": -1.02, "RPBE": -0.68}, "agreement": "The methods agree on the sign. In r²SCAN, PBEsol and RPBE the activation energy is lower along the boundary. They span 0.34 eV, or 33% of the largest.", "with_the_segregation_energy_counted": {"about": "That difference plus the segregation energy is the change in the activation energy of the flux of Na, while it's dilute and in equilibrium with the perfect crystal. A strongly bound one soon fills its sites, and then gains less.", "easiest_direction_less_the_perfect_crystal_eV": {"r²SCAN": -2.0, "PBEsol": -2.3, "RPBE": -1.98}, "agreement": "The methods agree on the sign. In r²SCAN, PBEsol and RPBE that flux has a lower activation energy along the boundary. They span 0.32 eV, or 14% of the largest."}, "log10_rates": {"about": "The common logarithm of (kT/h) exp(−E/kT), per second, with that activation energy as E. The prefactor is assumed, and entropies and correlation are left out, so it may be off by a few powers of ten.", "at_100_C": {"easiest direction": {"r²SCAN": -32.6, "PBEsol": -33.6, "RPBE": -29.4, "spread": 4.2}, "perfect crystal": {"r²SCAN": -42.8, "PBEsol": -47.3, "RPBE": -38.6, "spread": 8.7}}, "at_400_C": {"easiest direction": {"r²SCAN": -12.1, "PBEsol": -12.6, "RPBE": -10.3, "spread": 2.3}, "perfect crystal": {"r²SCAN": -17.7, "PBEsol": -20.2, "RPBE": -15.4, "spread": 4.8}}}}, "structures": {"of": "Na in place of Ir, with one Ir vacancy, at the boundary, relaxed in r²SCAN", "cell_A": [[7.69, 6.0794, 0.0], [-7.69, 6.0794, 0.0], [0.0, 0.0, 27.5599]], "boundary_at_z_A": 13.78, "symbols": "Ir Ir Ir Ir Ir Ir Ir Ir Ir Ir Ir Ir Ir Ir Ir Ir Ir Ir Ir Ir Ir Ir Ir Ir Ir Ir Ir Ir Ir Ir Ir Ir Ir Ir Ir Ir Ir Ir Ir Ir Ir Ir Ir Ir Ir Ir Ir Ir Ir Ir Ir Ir Ir Ir Ir Ir Ir Ir Ir Ir Ir Ir Ir Ir Ir Ir Ir Ir Ir Ir Ir Ir Ir Ir Ir Ir Ir Ir Ir Ir Ir Ir Ir Ir Ir Ir Ir Ir Ir Ir Ir Ir Ir Ir Ir Ir Ir Ir Ir Ir Ir Ir Ir Ir Ir Ir Ir Ir Ir Ir Ir Ir Ir Ir Ir Ir Ir Ir Ir Ir Ir Ir Ir Ir Ir Ir Ir Ir Ir Ir Ir Ir Ir Ir Ir Ir Ir Ir Ir Ir Ir Ir Ir Ir Ir Ir Ir Ir Ir Ir Ir Ir Ir Ir Ir Ir Ir Ir Ir Ir Ir Ir Ir Ir Ir Ir Ir Ir Ir Ir Ir Ir Ir Ir Na", "lowest_form_A": [[-0.96, 8.61, 0.59], [-2.88, 6.67, 1.09], [-0.96, 10.94, 1.81], [-0.96, 7.9, 25.75], [-2.88, 9.71, 26.47], [-0.96, 11.64, 26.97], [2.88, 2.53, 0.59], [0.96, 0.59, 1.09], [2.88, 4.87, 1.81], [2.88, 1.83, 25.75], [0.96, 3.63, 26.47], [2.88, 5.57, 26.97], [2.88, 8.61, 0.59], [0.96, 6.67, 1.09], [2.88, 10.94, 1.81], [2.88, 7.9, 25.75], [0.96, 9.71, 26.47], [2.88, 11.64, 26.97], [6.73, 8.61, 0.59], [4.81, 6.67, 1.09], [6.73, 10.94, 1.81], [6.73, 7.9, 25.75], [4.81, 9.71, 26.47], [6.73, 11.64, 26.97], [-2.88, 9.09, 2.31], [-0.96, 7.29, 2.91], [-2.89, 11.51, 3.55], [-0.96, 9.7, 4.19], [-2.88, 7.88, 4.76], [-0.96, 12.12, 5.38], [-2.89, 10.31, 6.0], [-0.97, 8.46, 6.61], [-2.88, 6.67, 7.18], [-0.99, 10.9, 7.82], [-2.88, 9.11, 8.44], [-0.96, 7.25, 9.05], [-0.98, 9.71, 10.26], [-2.88, 7.84, 10.87], [-0.96, 5.99, 11.42], [-2.9, 10.34, 11.85], [-2.94, 6.44, 13.15], [-3.0, 9.82, 14.31], [-0.96, 11.61, 14.86], [-2.89, 7.37, 15.5], [-0.97, 9.22, 16.02], [-2.88, 10.99, 16.7], [-0.96, 6.78, 17.27], [-2.87, 8.57, 17.93], [-0.96, 10.38, 18.53], [-2.88, 6.13, 19.12], [-0.96, 7.94, 19.74], [-2.89, 9.78, 20.37], [-0.96, 11.57, 20.95], [-2.88, 7.33, 21.57], [-0.96, 9.14, 22.19], [-2.88, 10.97, 22.8], [-0.96, 6.7, 23.37], [-2.88, 8.51, 24.02], [-0.96, 10.35, 24.64], [-2.88, 12.14, 25.24], [0.96, 3.01, 2.32], [2.89, 1.21, 2.91], [0.96, 5.44, 3.54], [2.88, 3.62, 4.19], [0.96, 1.8, 4.76], [2.88, 6.05, 5.36], [0.97, 4.23, 5.98], [2.89, 2.38, 6.6], [0.97, 0.59, 7.18], [2.91, 4.81, 7.83], [0.96, 2.99, 8.41], [2.88, 1.16, 9.01], [0.98, 5.43, 9.58], [2.9, 3.61, 10.21], [0.96, 1.74, 10.86], [2.87, -0.03, 11.42], [0.96, 4.16, 11.93], [2.9, 2.36, 12.7], [0.94, 0.46, 13.18], [0.96, 3.6, 14.36], [2.87, 5.55, 14.91], [0.96, 1.27, 15.57], [2.87, 3.12, 16.1], [0.95, 4.92, 16.69], [2.89, 0.69, 17.31], [0.96, 2.49, 17.96], [2.88, 4.3, 18.53], [0.96, 0.06, 19.14], [2.89, 1.86, 19.75], [0.96, 3.7, 20.38], [2.88, 5.49, 20.94], [0.96, 1.25, 21.58], [2.88, 3.06, 22.2], [0.96, 4.89, 22.8], [2.88, 0.62, 23.37], [0.96, 2.42, 24.02], [2.88, 4.27, 24.64], [0.96, 6.07, 25.24], [0.96, 9.09, 2.32], [2.88, 7.29, 2.92], [0.96, 11.52, 3.54], [2.87, 9.7, 4.2], [0.96, 7.88, 4.76], [2.89, 12.12, 5.35], [0.95, 10.31, 5.98], [2.88, 8.45, 6.6], [0.96, 6.66, 7.18], [2.87, 10.88, 7.8], [0.95, 9.07, 8.42], [2.9, 7.21, 9.01], [0.92, 11.5, 9.57], [2.87, 9.67, 10.22], [0.94, 7.83, 10.88], [2.91, 6.03, 11.38], [1.01, 10.28, 11.96], [2.86, 8.46, 12.69], [1.04, 6.44, 13.16], [1.06, 9.76, 14.37], [2.88, 11.63, 14.9], [0.96, 7.36, 15.52], [2.91, 9.2, 16.11], [0.96, 11.0, 16.71], [2.88, 6.77, 17.31], [0.95, 8.57, 17.93], [2.88, 10.38, 18.53], [0.95, 6.13, 19.12], [2.88, 7.94, 19.75], [0.96, 9.78, 20.37], [2.89, 11.57, 20.95], [0.96, 7.33, 21.57], [2.88, 9.14, 22.2], [0.96, 10.97, 22.8], [2.88, 6.7, 23.37], [0.96, 8.51, 24.02], [2.88, 10.35, 24.64], [0.96, 12.14, 25.24], [4.81, 9.08, 2.34], [6.73, 7.29, 2.92], [4.81, 11.51, 3.54], [6.74, 9.7, 4.2], [4.8, 7.88, 4.77], [6.73, 12.13, 5.36], [4.8, 10.32, 5.99], [6.73, 8.45, 6.6], [4.8, 6.64, 7.23], [6.73, 10.89, 7.8], [4.8, 9.05, 8.41], [6.71, 7.22, 9.02], [4.8, 11.5, 9.59], [6.73, 9.65, 10.22], [4.8, 7.78, 10.82], [6.7, 6.02, 11.43], [4.8, 10.22, 11.92], [6.72, 8.48, 12.69], [4.79, 6.54, 13.17], [4.81, 9.68, 14.35], [6.74, 11.63, 14.83], [4.8, 7.35, 15.57], [6.73, 9.2, 16.08], [4.82, 11.01, 16.68], [6.72, 6.76, 17.31], [4.81, 8.58, 17.96], [6.73, 10.38, 18.52], [4.8, 6.13, 19.14], [6.73, 7.94, 19.75], [4.8, 9.78, 20.38], [6.73, 11.57, 20.94], [4.8, 7.33, 21.58], [6.73, 9.14, 22.2], [4.81, 10.97, 22.8], [6.73, 6.7, 23.36], [4.81, 8.51, 24.02], [6.73, 10.35, 24.64], [4.81, 12.14, 25.24], [-0.97, 8.41, 13.09]], "top_of_the_easiest_route_A": [[-0.96, 8.61, 0.59], [-2.88, 6.67, 1.09], [-0.96, 10.94, 1.81], [-0.96, 7.9, 25.75], [-2.88, 9.71, 26.47], [-0.96, 11.64, 26.97], [2.88, 2.53, 0.59], [0.96, 0.59, 1.09], [2.88, 4.87, 1.81], [2.88, 1.83, 25.75], [0.96, 3.63, 26.47], [2.88, 5.57, 26.97], [2.88, 8.61, 0.59], [0.96, 6.67, 1.09], [2.88, 10.94, 1.81], [2.88, 7.9, 25.75], [0.96, 9.71, 26.47], [2.88, 11.64, 26.97], [6.73, 8.61, 0.59], [4.81, 6.67, 1.09], [6.73, 10.94, 1.81], [6.73, 7.9, 25.75], [4.81, 9.71, 26.47], [6.73, 11.64, 26.97], [-2.88, 9.1, 2.31], [-0.96, 7.3, 2.91], [-2.89, 11.53, 3.54], [-0.96, 9.72, 4.19], [-2.88, 7.91, 4.76], [-0.96, 12.16, 5.37], [-2.88, 10.35, 5.98], [-0.96, 8.51, 6.61], [-2.88, 6.71, 7.17], [-0.96, 10.96, 7.8], [-2.87, 9.14, 8.44], [-0.96, 7.32, 9.05], [-2.88, 11.57, 9.6], [-0.96, 9.77, 10.3], [-2.85, 7.92, 10.89], [-0.97, 6.11, 11.45], [-3.07, 10.36, 11.98], [-2.89, 6.62, 13.18], [-3.16, 9.53, 14.38], [-2.88, 7.27, 15.59], [-0.96, 9.11, 16.11], [-2.88, 10.9, 16.66], [-0.96, 6.68, 17.32], [-2.88, 8.51, 17.95], [-0.96, 10.33, 18.5], [-2.89, 6.07, 19.15], [-0.96, 7.89, 19.75], [-2.88, 9.73, 20.38], [-0.96, 11.52, 20.95], [-2.88, 7.29, 21.58], [-0.96, 9.1, 22.2], [-2.88, 10.94, 22.81], [-0.96, 6.67, 23.37], [-2.88, 8.48, 24.02], [-0.96, 10.34, 24.65], [-2.88, 12.13, 25.24], [0.96, 3.02, 2.32], [2.89, 1.23, 2.91], [0.96, 5.46, 3.54], [2.88, 3.64, 4.18], [0.96, 1.83, 4.75], [2.88, 6.08, 5.35], [0.96, 4.27, 5.97], [2.89, 2.43, 6.6], [0.98, 0.64, 7.18], [2.88, 4.87, 7.8], [0.95, 3.05, 8.4], [2.89, 1.23, 9.01], [0.95, 5.5, 9.59], [2.84, 3.67, 10.2], [0.94, 1.81, 10.85], [2.92, 0.04, 11.44], [0.94, 4.26, 11.97], [2.86, 2.43, 12.62], [1.02, 0.53, 13.2], [0.95, 3.54, 14.37], [2.87, 5.47, 14.91], [0.97, 1.17, 15.58], [2.8, 3.02, 16.18], [0.94, 4.83, 16.71], [2.88, 0.6, 17.34], [0.94, 2.4, 17.99], [2.88, 4.24, 18.55], [0.95, -0.02, 19.14], [2.88, 1.8, 19.76], [0.97, 3.65, 20.38], [2.88, 5.45, 20.97], [0.96, 1.21, 21.59], [2.89, 3.02, 22.21], [0.96, 4.86, 22.8], [2.88, 0.59, 23.38], [0.96, 2.4, 24.02], [2.88, 4.26, 24.65], [0.96, 6.05, 25.24], [0.96, 9.1, 2.31], [2.88, 7.31, 2.91], [0.96, 11.53, 3.54], [2.88, 9.72, 4.18], [0.96, 7.91, 4.76], [2.89, 12.16, 5.35], [0.96, 10.35, 5.98], [2.87, 8.51, 6.6], [0.96, 6.71, 7.17], [2.88, 10.95, 7.8], [0.95, 9.14, 8.44], [2.87, 7.31, 9.01], [0.95, 11.57, 9.6], [2.92, 9.75, 10.2], [0.92, 7.92, 10.89], [2.84, 6.12, 11.44], [1.14, 10.36, 11.98], [2.9, 8.5, 12.62], [0.96, 6.62, 13.18], [1.24, 9.54, 14.38], [2.9, 11.55, 14.91], [0.95, 7.27, 15.59], [2.96, 9.1, 16.18], [0.95, 10.9, 16.66], [2.89, 6.68, 17.34], [0.96, 8.51, 17.95], [2.88, 10.32, 18.55], [0.96, 6.07, 19.15], [2.88, 7.88, 19.76], [0.96, 9.73, 20.38], [2.88, 11.53, 20.97], [0.96, 7.29, 21.58], [2.88, 9.1, 22.21], [0.96, 10.94, 22.81], [2.88, 6.67, 23.38], [0.96, 8.48, 24.02], [2.88, 10.34, 24.65], [0.96, 12.13, 25.24], [4.81, 9.1, 2.32], [6.73, 7.3, 2.92], [4.81, 11.54, 3.54], [6.73, 9.72, 4.19], [4.8, 7.91, 4.75], [6.73, 12.16, 5.36], [4.8, 10.35, 5.97], [6.73, 8.5, 6.59], [4.79, 6.72, 7.18], [6.73, 10.95, 7.8], [4.81, 9.13, 8.4], [6.73, 7.3, 9.01], [4.81, 11.58, 9.59], [6.73, 9.75, 10.23], [4.82, 7.89, 10.85], [6.72, 6.11, 11.5], [4.82, 10.34, 11.97], [6.73, 8.51, 12.71], [4.74, 6.61, 13.2], [4.81, 9.61, 14.37], [6.72, 11.58, 14.84], [4.79, 7.25, 15.58], [6.73, 9.09, 16.1], [4.82, 10.91, 16.71], [6.73, 6.67, 17.28], [4.83, 8.48, 17.99], [6.73, 10.31, 18.54], [4.81, 6.06, 19.14], [6.73, 7.88, 19.78], [4.79, 9.73, 20.38], [6.73, 11.52, 20.96], [4.8, 7.28, 21.59], [6.73, 9.1, 22.19], [4.81, 10.94, 22.8], [6.73, 6.67, 23.37], [4.8, 8.48, 24.02], [6.73, 10.33, 24.64], [4.81, 12.13, 25.24], [-0.96, 9.96, 13.37]]}, "run_times": ["search for forms and paths on the learned potential PET-MAD, 22 runs (107 to 177 atoms): 3 to 3,518 s each on 8 vCPUs (AMD EPYC, Intel Xeon).", "search for forms and paths on the learned potential PET-MAD, 2 runs (175 to 177 atoms): 5,147 to 8,907 s each on 16 vCPUs (AMD EPYC).", "force constants on the learned potential PET-MAD, from which DFT's optimiser starts, 15 runs (175 to 177 atoms): 54 to 275 s each on 8 vCPUs (AMD EPYC, Intel Xeon).", "r²SCAN relaxations of forms, paths and saddles in the DFT code, 21 runs (175 to 177 atoms): 19 to 196 s each on one H100.", "r²SCAN single point, with a search for lower electronic states, in the DFT code, 25 runs (107 to 177 atoms): 42 to 82 s each on one H100.", "PBEsol stresses of the perfect crystal, for its lattice, in the DFT code (1 atoms): 5 s on 16 vCPUs (AMD EPYC).", "PBEsol single point, with a search for lower electronic states, in the DFT code, 9 runs (175 to 177 atoms): 28 to 42 s each on one H100.", "RPBE stresses of the perfect crystal, for its lattice, in the DFT code (1 atoms): 5 s on 16 vCPUs (AMD EPYC).", "RPBE single point, with a search for lower electronic states, in the DFT code, 9 runs (175 to 177 atoms): 28 to 35 s each on one H100.", "r²SCAN single point, with a search for lower electronic states, in the DFT code, 2 runs (108 to 176 atoms): 49 to 62 s each on one H200.", "PBEsol single point, with a search for lower electronic states, in the DFT code (176 atoms): 26 s on one H200.", "RPBE single point, with a search for lower electronic states, in the DFT code (176 atoms): 26 s on one H200.", "r²SCAN relaxations of forms, paths and saddles in the DFT code, 5 runs (107 to 108 atoms): 412 to 1,218 s each on 8 vCPUs (AMD EPYC 9755).", "PBEsol single point, with a search for lower electronic states, in the DFT code, 5 runs (107 to 108 atoms): 208 to 296 s each on 8 vCPUs (AMD EPYC, AMD EPYC 9755).", "RPBE single point, with a search for lower electronic states, in the DFT code, 5 runs (107 to 108 atoms): 258 to 672 s each on 8 vCPUs (AMD EPYC, AMD EPYC 9755)."]}